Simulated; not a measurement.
{"property": "binding energies and charge levels of a defect pair", "host": "silicon", "formula": "Si", "space_group": "Fd-3m", "defect": "S on a site of Si next to Se on a site of Si", "symbol": "S_Si–Se_Si", "method": "The defects' values and the gaps are calculated by DFT, and not measured. The main ones are the hybrid HSE06's, with r²SCAN's beside them where those were obtained. The program is the DFT code, a plane-wave PAW code, at 420 eV, with one mean-value k-point in each supercell. In every functional the cell is held at r²SCAN's lattice, and the host's sites and the distances between them are r²SCAN's. At each charge r²SCAN relaxed many starts in the small cell (sites, bonds made or broken, spins and random moves), and the best of those in the main cell. HSE06 then relaxed the best few at the charges that might be stable, with further starts where a carrier might settle on one atom. In the main cell the lowest states' energies add r²SCAN's change from that k-point to a 2×2×2 mesh. Charged cells have Kumagai and Oba's correction (Phys. Rev. B 89, 195205), by our own code, with the static permittivity. Band edges are the perfect crystal's in the same functional, a hybrid's from a coarse mesh plus r²SCAN's change to a fine one, and they aren't shifted to the measured gap. As a check of the size, r²SCAN's lowest structures were relaxed again in the large cell. There is no spin–orbit coupling, dispersion term or vibrational energy. Each run's spin is collinear and fixed. Open shells with no net spin were tried only on dangling bonds in a covalent crystal, or where some moments had turned over by themselves. Holes on separate anions were mostly tried only with parallel spins, so their net spin is undecided.", "known_error": "Against 60 measured levels of pairs, most of them in Si and none a deep one in an oxide, this method's HSE06 missed by 0.09 eV on average and by at most 0.42, so close levels or spins may be in the wrong order, and 14 of the 60 came out metastable or at or beyond a band's edge. Against 18 measured binding energies HSE06 missed by 0.21 eV on average and by at most 0.74, nearly always binding too strongly. Other functionals' values weren't checked against measurements. Levels in wide-gap oxides and nitrides are probably less sure, since they move with the share of exact exchange. The large cell moved about 95% of r²SCAN's levels and bindings by 0.09 eV or less, though it tends to move a layered host's further. Searching 61 defects again, with three times the random moves, found a lower state in HSE06 for 5 of them, by 0.2 to 0.5 eV, and at 7 of 183 stable charges.", "definitions": "The two parts are nearest neighbours of their kinds of site, and an interstitial lies beside its partner or on an atom beside it. A binding energy is the separate parts' energy less the pair's, so it's positive where they attract. At a fixed charge the parts share it in the cheapest way that their counted states allow, which may leave a hole (h⁺) or an electron (e⁻) to the crystal. At a given Fermi level each has its own stable charge, and electrons come and go at that level. A neutral defect is the lowest of its neutral state and its charged ones with their carriers given to the crystal, at the band's edge or self-trapped. Each charge has the lowest sites, shape and spin that were found for it, so a level may join states on unlike sites. Levels are thermodynamic. Stable charges, structures and unlabelled values are HSE06's. A level at or just beyond an edge is of a localised state, and may lie inside the real gap, above all where HSE06's is too narrow. Another functional's values are for the same charges, from its own valence band, and may lie outside its own gap. They're left out where no such state was obtained in it, or its lowest isn't counted. A state isn't counted if a carrier has over 30% of its weight spread on the far half of the atoms, so shallow, hydrogen-like levels are missing, and such a donor or acceptor shows as charged across the gap. Nor is one in which the host breaks down at an extreme charge, by joining its anions with more holes than the parts bring or by further atoms leaving their sites, though most that have a milder charge's shape do count, as do most pairs with v_O at +2. Such states weren't searched in full. A state's energy is its cell's less the perfect cell's, with its electrons exchanged at the valence band's top and no reservoir for its atoms. Its nearest atoms are in Å from its middle. An atom's moment is the spin in its share of the cell, which can be a neighbour's dangling bond's. A small v is a vacancy.", "notes_with_values_in_HSE06_unless_they_name_another_method": [], "band_gap_eV": {"HSE06": 1.14, "r2SCAN": 0.77}, "binding_energies": {"at_fixed_charge": [{"reaction": "S_Si(+1) + Se_Si(+1) → S_Si–Se_Si(+2)", "binding_eV": {"HSE06": 2.05, "r2SCAN": 1.84, "r2SCAN_in_the_large_cell": 1.85}}, {"reaction": "S_Si(+1) + Se_Si(0) → S_Si–Se_Si(+1)", "binding_eV": {"HSE06": 2.18, "r2SCAN": 1.99, "r2SCAN_in_the_large_cell": 2.01}}, {"reaction": "S_Si(0) + Se_Si(0) → S_Si–Se_Si(0)", "binding_eV": {"HSE06": 2.08, "r2SCAN": 1.9, "r2SCAN_in_the_large_cell": 1.97}}], "by_fermi_level_in_HSE06": [{"fermi_level": "the valence band's top", "reaction": "S_Si(+2) + Se_Si(+2) + 2 e⁻ → S_Si–Se_Si(+2)", "binding_eV": {"HSE06": 0.97}}, {"fermi_level": "mid-gap", "reaction": "S_Si(+1) + Se_Si(+1) → S_Si–Se_Si(+2)", "binding_eV": {"HSE06": 2.05}}, {"fermi_level": "the conduction band's bottom", "reaction": "S_Si(0) + Se_Si(0) → S_Si–Se_Si(0)", "binding_eV": {"HSE06": 2.08}}], "between_neutral_defects_in_HSE06": {"binding_eV": {"HSE06": 2.08}, "with_their_carriers_in_the_crystal": []}}, "stable_charges_in_HSE06": [2, 1, 0], "charge_transition_levels": [{"transition": "(+2/+1)", "above_valence_band_eV": {"HSE06": 0.77, "r2SCAN": 0.43, "r2SCAN_in_the_large_cell": 0.42}, "below_conduction_band_in_HSE06_eV": 0.37}, {"transition": "(+1/0)", "above_valence_band_eV": {"HSE06": 1.01, "r2SCAN": 0.67, "r2SCAN_in_the_large_cell": 0.62}, "below_conduction_band_in_HSE06_eV": 0.13}], "parts_alone": {"S_Si": {"stable_charges_in_HSE06": [2, 1, 0], "charge_transition_levels": [{"transition": "(+2/+1)", "above_valence_band_eV": {"HSE06": 0.54, "r2SCAN": 0.22, "r2SCAN_in_the_large_cell": 0.22}, "below_conduction_band_in_HSE06_eV": 0.61}, {"transition": "(+1/0)", "above_valence_band_eV": {"HSE06": 0.91, "r2SCAN": 0.58, "r2SCAN_in_the_large_cell": 0.57}, "below_conduction_band_in_HSE06_eV": 0.24}]}, "Se_Si": {"stable_charges_in_HSE06": [2, 1, 0], "charge_transition_levels": [{"transition": "(+2/+1)", "above_valence_band_eV": {"HSE06": 0.54, "r2SCAN": 0.22, "r2SCAN_in_the_large_cell": 0.22}, "below_conduction_band_in_HSE06_eV": 0.61}, {"transition": "(+1/0)", "above_valence_band_eV": {"HSE06": 0.9, "r2SCAN": 0.58, "r2SCAN_in_the_large_cell": 0.57}, "below_conduction_band_in_HSE06_eV": 0.24}]}}, "states": [{"method": "HSE06, with r²SCAN's change to the finer mesh in its energy", "charge": 2, "stable_for_fermi_levels_eV": [0.0, 0.77], "net_spin_μB": 0, "structure": "One S lies 0.52 Å from a 4-fold site of Si, with 3 Si at 2.28 Å. One Se lies on a 4-fold site of Si, with 3 Si at 2.40 Å. Those two atoms are 3.13 Å apart.", "energy_eV": {"HSE06": -5100.912}, "of_which_Kumagai_Oba_correction_eV": 0.461, "nearest_atoms": ["S -0.90 0.91 0.90", "Se 0.90 -0.91 -0.90", "Si -2.05 2.06 -0.69", "Si 0.69 2.06 2.05", "Si -2.05 -0.70 2.05", "Si 2.23 -2.24 0.58", "Si -0.58 -2.24 -2.23", "Si 2.23 0.59 -2.23"]}, {"method": "HSE06, with r²SCAN's change to the finer mesh in its energy", "charge": 1, "stable_for_fermi_levels_eV": [0.77, 1.01], "net_spin_μB": 1, "structure": "One S lies 0.54 Å from a 4-fold site of Si, with 3 Si at 2.29 Å. One Se lies on a 4-fold site of Si, with 3 Si at 2.41 Å. Those two atoms are 3.16 Å apart. No atom near it has a moment of 0.1 μB.", "energy_eV": {"HSE06": -5100.142}, "of_which_Kumagai_Oba_correction_eV": 0.138, "nearest_atoms": ["S -0.91 -0.91 0.91", "Se 0.91 0.91 -0.91", "Si -2.05 -2.05 -0.72", "Si -2.05 0.72 2.05", "Si 0.72 -2.05 2.05", "Si 2.23 -0.60 -2.23", "Si 2.23 2.23 0.60", "Si -0.61 2.23 -2.23"]}, {"method": "HSE06, with r²SCAN's change to the finer mesh in its energy", "charge": 0, "stable_for_fermi_levels_eV": [1.01, 1.14], "net_spin_μB": 0, "structure": "One S lies 0.52 Å from a 4-fold site of Si, with 3 Si at 2.30 Å. One Se lies on a 4-fold site of Si, with 3 Si at 2.41 Å. Those two atoms are 3.17 Å apart.", "energy_eV": {"HSE06": -5099.129}, "of_which_Kumagai_Oba_correction_eV": 0, "nearest_atoms": ["S -0.92 -0.92 0.92", "Se 0.92 0.92 -0.92", "Si -2.06 0.72 2.06", "Si -2.06 -2.06 -0.72", "Si 0.72 -2.06 2.06", "Si 2.22 -0.64 -2.22", "Si 2.22 2.22 0.64", "Si -0.64 2.22 -2.22"]}], "search": {"charges_tried": [-2, -1, 0, 1, 2, 3, 4, 5, 6], "r2SCAN_relaxations_in_the_small_cell": 385, "r2SCAN_relaxations_in_the_main_cell": 18, "HSE06_relaxations": 4}, "host_crystal": {"lattice": "relaxed in r²SCAN", "primitive_cell_Å": ["0.0000 2.7221 -2.7221", "-2.7221 -2.7221 0.0000", "0.0000 2.7221 2.7221"], "atoms_Å": ["Si -2.0415 0.6805 -2.0416", "Si -0.6805 2.0416 2.0416"], "static_permittivity_in_r2SCAN_xx_yy_zz": [11.7, 11.7, 11.7], "supercells": {"small": {"atoms": 64, "nearest_image_Å": 10.9}, "main": {"atoms": 216, "nearest_image_Å": 16.3, "matrix": [[-3, -6, -3], [-3, 0, 3], [-3, 0, -3]], "k_point": [0.23, -0.23, -0.25]}, "large": {"atoms": 512, "nearest_image_Å": 21.8}}}, "run_times": ["search of many r²SCAN relaxations, four at a time, in the small cell, 13 runs (64 atoms): 276 to 1,938 s each on 16 vCPUs (AMD EPYC, Intel Xeon).", "r²SCAN relaxation, in the main cell, 19 runs: 70 to 324 s each on 8 vCPUs (AMD EPYC).", "HSE06 band edges, in the primitive cell (2 atoms): 7 s on 32 vCPUs (AMD EPYC).", "r²SCAN band edges, in the primitive cell, 2 runs (2 atoms): 6 to 14 s each on 32 vCPUs (AMD EPYC).", "HSE06 relaxation, in the main cell, 5 runs: 7 to 16 s each on one H100.", "r²SCAN single point, in the main cell on 2×2×2 k-points, 9 runs: 87 to 266 s each on 16 vCPUs (AMD EPYC).", "r²SCAN single point, in the main cell, 3 runs: 58 to 141 s each on 8 vCPUs (AMD EPYC).", "r²SCAN relaxation, in the large cell: 113 s on 32 vCPUs (AMD EPYC).", "r²SCAN relaxation, in the large cell, 3 runs: 9 to 15 s each on one H100."]}